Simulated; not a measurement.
{"formula": "CsKCd2Cl6", "space_group": "Cmcm", "property": "electric field gradients and quadrupole couplings", "method": {"name": "r²SCAN+rVV10", "program": "dft", "known_error": "In our tests on 74 crystals, 83 quadrupole couplings of various elements lay typically 10% from the measured ones, and within 25% four times in five, though small ones can be far off."}, "notes": ["The gradients are for atoms at rest. Vzz is the tensor's principal value of largest size. A coupling is the size of eQVzz/h, for the isotope's tabulated quadrupole moment Q (Stone, IAEA, INDC(NDS)-0833, 2021). A site's number counts its element's sites in the structure's order.", "The remaining notes are on the crystal's structure and ground state.", "The gap of a halide in r²SCAN+rVV10 is typically 25 to 35% too narrow, by our tests."], "values": {"sites": {"Cs": {"Vzz_1e21_V_per_m2": -3.25, "asymmetry": 0.77, "isotope": "133Cs", "quadrupole_coupling_size_MHz": 0.27, "highest_NQR_line_MHz": 0.054}, "K": {"Vzz_1e21_V_per_m2": 0.74, "asymmetry": 0.4, "isotope": "39K", "quadrupole_coupling_size_MHz": 1.08, "highest_NQR_line_MHz": 0.553}, "Cd": {"Vzz_1e21_V_per_m2": -18.4, "asymmetry": 0.05}, "Cl1": {"Vzz_1e21_V_per_m2": 12.1, "asymmetry": 0.08, "Vzz_axis": "along a (towards a neighbouring Cd)", "isotope": "35Cl", "quadrupole_coupling_size_MHz": 23.9, "highest_NQR_line_MHz": 12.0}, "Cl2": {"Vzz_1e21_V_per_m2": 11.9, "asymmetry": 0.09, "Vzz_axis": "towards a neighbouring Cd", "isotope": "35Cl", "quadrupole_coupling_size_MHz": 23.5, "highest_NQR_line_MHz": 11.7}, "Cl3": {"Vzz_1e21_V_per_m2": -10.6, "asymmetry": 0.04, "Vzz_axis": "along a", "isotope": "35Cl", "quadrupole_coupling_size_MHz": 21.0, "highest_NQR_line_MHz": 10.5}}}, "structure": {"cell": {"a": 16.558, "b": 11.34, "c": 5.709}, "sites": [["Cs", "4c", 0, 0.1211, 0.25], ["K", "4c", 0, 0.6223, 0.25], ["Cd", "8g", 0.2472, 0.3759, 0.25], ["Cl", "8g", 0.1006, 0.3852, 0.25], ["Cl", "8g", 0.1063, 0.8566, 0.25], ["Cl", "8g", 0.2438, 0.1221, 0.25]], "relaxed_in": "r²SCAN+rVV10", "starting_structure": "a calculated one from the Alexandria database"}, "ground_state": {"method": "r²SCAN+rVV10", "program": "dft", "energy_above_hull_meV_per_atom": 68, "magnetic_order": "none"}, "notes_on_the_results": {"notes": ["By Löwdin's projections, Cl1's p orbital along the axis of Vzz holds 1.78 electrons, and the two across it 1.94 each on average; Cl2's p orbital along the axis of Vzz holds 1.76 electrons, and the two across it 1.90 each on average; Cl3's p orbital along the axis of Vzz holds 1.96 electrons, and the two across it 1.87 each on average. These counts move charge from anions to cations, so they compare only between sites with like neighbours, and to about 0.03 electron. In our tests an imbalance of under 0.2 electron followed the gradient poorly.", "The remaining notes are on the crystal's structure and ground state.", "The crystal's relaxation began in space group C2/c with 20 atoms in the primitive cell, and ended within 0.03 Å of the higher symmetry of space group Cmcm."]}, "run_times": {"this_property": ["r²SCAN+rVV10 single point with electric field gradients (20 atoms, 80 k-points): 19 s on 16 vCPUs (Intel Xeon).", "r²SCAN+rVV10 single point (20 atoms, 80 k-points): 52 s on 16 vCPUs (Intel Xeon).", "Together these used 19 vCPU-minutes."]}}